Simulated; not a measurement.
{"title": "Si₂H₆(g) → Si₂H₅* + H*, at the two atoms of one dimer (bare Si and bare Si) on Si₀.₇₅Ge₀.₂₅(001)-2×1", "sort": "dissociative adsorption", "process": "epitaxy on Si₀.₇₅Ge₀.₂₅ from the vapour, or its doping, pretreatment or contamination", "equation": "Si₂H₆(g) → Si₂H₅* + H*", "surface": "Si₀.₇₅Ge₀.₂₅(001)-2×1: rows of dimers, eight to a cell. It is clean. The site is the two atoms of one dimer (Si and Si), which are bare. In the equation, * marks a group on the surface.", "molecules": ["disilane"], "series": [{"series": "dissociative adsorption, as the crystal changes (reaction: Si₂H₆(g) → Si₂H₅* + H*; face: (001)-2×1; cover of the other sites: none; site: the two atoms of one dimer)", "what_changes": "the crystal", "here": "Si₀.₇₅Ge₀.₂₅, at the two atoms of one dimer (bare Si and bare Si)"}, {"series": "dissociative adsorption, as the strain changes (reaction: Si₂H₆(g) → Si₂H₅* + H*; crystal: Si₀.₇₅Ge₀.₂₅; face: (001)-2×1; cover of the other sites: none; at the two atoms of one dimer (bare Si and bare Si))", "what_changes": "the strain", "here": "none"}, {"series": "dissociative adsorption, as the reaction changes (crystal: Si₀.₇₅Ge₀.₂₅; face: (001)-2×1; cover of the other sites: none; at the two atoms of one dimer (bare Si and bare Si))", "what_changes": "the reaction", "here": "Si₂H₆(g) → Si₂H₅* + H*"}], "method": {"slab": "The slab has 7 atomic layers, and was built at the weighted mean of the r²SCAN+rVV10 lattice constants of Si and Ge. Its atoms are in one fixed random arrangement, apart from the site's, and other arrangements would give other values. Its lowest two layers are held, as is the underside's ending of H. The top's reconstruction and cover were chosen, and weren't tested against others. For this record DFT relaxed all but the 64 held atoms of the slab's 144 (Ge₂₇Si₈₅H₃₂), in a periodic cell of 15.53 by 15.53 Å at 90° (2.41 nm²) that is 27.5 Å high.", "dft": "Plane-wave PAW DFT in our DFT code, with a cutoff of 510 eV (around which the plane waves fade out), the single k-point (0.25, 0.25), Gaussian smearing of 0.02 eV and a dipole correction. Each gas is one molecule in a box, at the same cutoff. Structures were converged on r²SCAN+rVV10's own forces, to 0.03 eV/Å unless a doubt says otherwise, by our optimiser, in which a learned potential only chooses the next point. Each energy is then a single point with a search for lower electronic states, magnetic ones included. The values in HSE06-D3(BJ), rev-vdW-DF2 and RPBE are such single points on r²SCAN+rVV10's structures, and not those methods' own minima or saddles. RPBE has no dispersion term, so can put a state that dispersion binds, as it does a large adsorbed molecule, far too high.", "search": "Paths were searched with the potential PET-MAD (PET-MAD-S 1.6, learned from r²SCAN without spin), with D3(BJ) added. From 2 choices of reacting atoms it relaxed 219 poses with the bonds half made, tried to climb from 31 of them to saddles, and drove the bonds from 20 other starts, and found 15 paths, repeats included. Some of those tries were on this slab with its other bare atoms of group IV capped by H, since the potential can let them catch the fragments. A saddle from there was only a first guess on the bare slab. 3 of the lowest paths were then tried in DFT. The record gives one that runs downhill from the gas if there is one, and otherwise the lowest, preferring those without side reactions. Each saddle has a negative curvature in DFT, and was followed down on both sides. A lower path, or another reaction altogether, may exist. Any barrier between the gas and the path's start wasn't searched for in DFT.", "zero_point_terms": "They are harmonic, from the vibrations of 14 atoms at and around the reacting bonds, with all the others held. Each is for r²SCAN+rVV10's own states, and needn't suit a method whose value is between others.", "warnings": "The optimiser's points go through the program's interface for dynamics, which can warn of a trajectory's energy whenever the search jumps to an unrelated structure. A real change of electronic state at a given structure shows against its single point, and is then listed as a doubt."}, "known_errors": ["This sort of step missed our check against measurements. Against 3 measured activation energies of hydrides' and HCl's sticking on Si(001) and Ge(001), with zero-point terms added and the lowest of our mechanisms for each, r²SCAN+rVV10 was off by 0.33 eV on average (98% of their mean size), and too low in each. On the same structures the error was 0.26 eV (77%) in HSE06-D3(BJ), 0.21 eV (62%) in rev-vdW-DF2, 0.19 eV (57%) in RPBE. An apparent activation energy of sticking is only a rough measure of the saddle's energy from the gas.", "In 94 random steps of this kind, a second search with two to four times the tries found a path more than 0.1 eV lower, or one with no barrier, in 6, where barriers averaged 1.0 eV. Six slower ones hadn't ended, and neither search can find a mechanism that wasn't among its routes.", "On our structures, mostly of non-metals, VASP's single points repeated 133 of r²SCAN+rVV10's barriers to 0.008 eV on average (1% of their mean size), and 159 reaction energies to 0.012 eV (1%). A finer k-mesh moved such values by under 0.01 eV on average (under 1%), and by 0.17 eV at most.", "Energies are electronic ones, extrapolated to no smearing, with no zero-point, thermal or entropy terms and no spin–orbit coupling. They hold for this slab and coverage, and the slab's size wasn't varied for this case."], "doubts": ["Some of these results are doubtful; see the notes after them."], "reacting_bonds": {"site_and_mechanism": "Si₂H₅ goes to a surface Si atom and H to the other", "bonds_to_form": ["Si146–Si12", "H147–Si11"], "bonds_to_break": ["Si146–H147"]}, "outcome": "One saddle was found on the path.", "values": [{"quantity": "barrier", "definition": "The energy of the saddle less that of the adsorbed complex. The path itself starts 0.08 eV above the latter, and no barrier between those two was calculated.", "eV": {"r²SCAN+rVV10": 0.2, "HSE06-D3(BJ)": 0.26, "rev-vdW-DF2": 0.28, "RPBE": 0.18}, "agreement": "The slab's 3 methods with dispersion span 0.08 eV, or 40% of r²SCAN+rVV10's value.", "zero_point_term_to_add_eV": {"r²SCAN+rVV10": -0.02}}, {"quantity": "saddle's energy from the gas", "definition": "The energy of the saddle less that of the reactants apart. It's negative where the saddle lies below the gas's level.", "eV": {"r²SCAN+rVV10": -0.42, "HSE06-D3(BJ)": -0.56, "rev-vdW-DF2": -0.31, "RPBE": 0.33}, "agreement": "The slab's 3 methods with dispersion agree on the sign, and span 0.25 eV, or 60% of r²SCAN+rVV10's value. RPBE, without dispersion, has the opposite sign to r²SCAN+rVV10.", "zero_point_term_to_add_eV": {"r²SCAN+rVV10": 0.0}}, {"quantity": "reverse barrier", "definition": "The energy of the saddle less that of the path's end.", "eV": {"r²SCAN+rVV10": 2.06, "HSE06-D3(BJ)": 2.06, "rev-vdW-DF2": 1.92, "RPBE": 1.87}, "agreement": "The slab's 3 methods with dispersion span 0.14 eV, or 7% of r²SCAN+rVV10's value.", "zero_point_term_to_add_eV": {"r²SCAN+rVV10": -0.04}}, {"quantity": "largest rise", "definition": "Each method's own largest rise from one state to a later one, between the reactants and the products, among the states that it calculated. In r²SCAN+rVV10 it's from the adsorbed complex to the saddle.", "eV": {"r²SCAN+rVV10": 0.2, "HSE06-D3(BJ)": 0.26, "rev-vdW-DF2": 0.28, "RPBE": 0.33}, "agreement": "The slab's 3 methods with dispersion span 0.08 eV, or 40% of r²SCAN+rVV10's value.", "zero_point_term_to_add_eV": {"r²SCAN+rVV10": -0.02}}, {"quantity": "adsorption energy", "definition": "The energy of the adsorbed complex less that of the reactants apart. It's negative where the gas binds, before it reacts. Only places near the reacting sites were searched.", "eV": {"r²SCAN+rVV10": -0.62, "HSE06-D3(BJ)": -0.82, "rev-vdW-DF2": -0.58, "RPBE": 0.15}, "agreement": "The slab's 3 methods with dispersion agree on the sign, and span 0.24 eV, or 39% of r²SCAN+rVV10's value. RPBE, without dispersion, has the opposite sign to r²SCAN+rVV10.", "zero_point_term_to_add_eV": {"r²SCAN+rVV10": 0.02}}, {"quantity": "reaction energy", "definition": "The energy of the path's end less that of the reactants apart. It's negative where the step releases energy. The product is the minimum in which this path ends, and may not be the lowest.", "eV": {"r²SCAN+rVV10": -2.48, "HSE06-D3(BJ)": -2.62, "rev-vdW-DF2": -2.23, "RPBE": -1.53}, "agreement": "The slab's 3 methods with dispersion agree on the sign, and span 0.39 eV, or 16% of r²SCAN+rVV10's value. RPBE, without dispersion, has the same sign as r²SCAN+rVV10.", "zero_point_term_to_add_eV": {"r²SCAN+rVV10": 0.04}}, {"quantity": "reaction energy to the lowest product found", "definition": "The same equation's energy, to the lowest product of a separate search over sites and conformers, which a learned potential proposed and DFT relaxed. No path to that product was calculated. This case's series take this value. Its route or site, before it relaxed: Si₂H₅ goes to a surface Si atom and H to the other. In it Si11 is bonded to H147, Si27, Ge23 and Si12; Si12 is bonded to Si146, Si24, Si28 and Si11; Si146 is bonded to H148, H149, Si12 and Si145; H147 is bonded to Si11. It's also held by Si8–H152.", "eV": {"r²SCAN+rVV10": -2.55, "HSE06-D3(BJ)": -2.68, "rev-vdW-DF2": -2.27, "RPBE": -1.55}, "agreement": "The slab's 3 methods with dispersion agree on the sign, and span 0.41 eV, or 16% of r²SCAN+rVV10's value. RPBE, without dispersion, has the same sign as r²SCAN+rVV10."}], "rate_constants": {"about": "log₁₀ of rates in s⁻¹ over one saddle at one site, by harmonic transition-state theory. Each takes its method's energies, and r²SCAN+rVV10's quantum vibrations of the atoms that the zero-point terms cover, with those under 50 cm⁻¹ raised to that. The spread is that of the methods with dispersion. It isn't the whole error, since tunnelling, other paths, anharmonic motion and the other atoms' entropy are left out. None is given where a barrier is too low for the theory, or from a molecule that the method binds by under 3kT. They haven't been checked against measurements, and aren't rates of growth or etching.", "tables": [{"of": "From the gas over the saddle. It's for a free site and an ideal gas at 1 Torr, and holds while adsorbed molecules mostly desorb again. None is given where they would mostly fill the site.", "rates": [{"celsius": 400, "log10_per_second": {"r²SCAN+rVV10": 3.9, "HSE06-D3(BJ)": null, "rev-vdW-DF2": 3.0, "RPBE": -1.8}}, {"celsius": 600, "log10_per_second": {"r²SCAN+rVV10": 3.3, "HSE06-D3(BJ)": 4.1, "rev-vdW-DF2": 2.6, "RPBE": -1.1}, "spread_in_decades": 1.5}, {"celsius": 800, "log10_per_second": {"r²SCAN+rVV10": 3.0, "HSE06-D3(BJ)": 3.6, "rev-vdW-DF2": 2.4, "RPBE": -0.6}, "spread_in_decades": 1.2}, {"celsius": 1000, "log10_per_second": {"r²SCAN+rVV10": 2.8, "HSE06-D3(BJ)": 3.3, "rev-vdW-DF2": 2.3, "RPBE": -0.2}, "spread_in_decades": 1.0}]}, {"of": "From the adsorbed complex over the saddle. The molecule can desorb instead, so this doesn't rank gases by how readily they react.", "rates": [{"celsius": 400, "log10_per_second": {"r²SCAN+rVV10": 10.3, "HSE06-D3(BJ)": 9.9, "rev-vdW-DF2": 9.7, "RPBE": null}, "spread_in_decades": 0.6}, {"celsius": 600, "log10_per_second": {"r²SCAN+rVV10": 10.6, "HSE06-D3(BJ)": 10.2, "rev-vdW-DF2": 10.1, "RPBE": null}, "spread_in_decades": 0.5}, {"celsius": 800, "log10_per_second": {"r²SCAN+rVV10": 10.7, "HSE06-D3(BJ)": 10.5, "rev-vdW-DF2": 10.4, "RPBE": null}, "spread_in_decades": 0.3}, {"celsius": 1000, "log10_per_second": {"r²SCAN+rVV10": 10.9, "HSE06-D3(BJ)": 10.6, "rev-vdW-DF2": 10.6, "RPBE": null}, "spread_in_decades": 0.3}]}, {"of": "Backwards from the path's end over the saddle.", "rates": [{"celsius": 400, "log10_per_second": {"r²SCAN+rVV10": -2.3, "HSE06-D3(BJ)": -2.3, "rev-vdW-DF2": -1.3, "RPBE": -0.9}, "spread_in_decades": 1.0}, {"celsius": 600, "log10_per_second": {"r²SCAN+rVV10": 1.2, "HSE06-D3(BJ)": 1.2, "rev-vdW-DF2": 2.0, "RPBE": 2.3}, "spread_in_decades": 0.8}, {"celsius": 800, "log10_per_second": {"r²SCAN+rVV10": 3.4, "HSE06-D3(BJ)": 3.4, "rev-vdW-DF2": 4.0, "RPBE": 4.3}, "spread_in_decades": 0.6}, {"celsius": 1000, "log10_per_second": {"r²SCAN+rVV10": 4.9, "HSE06-D3(BJ)": 4.9, "rev-vdW-DF2": 5.4, "RPBE": 5.6}, "spread_in_decades": 0.5}]}]}, "notes": ["HSE06-D3(BJ)'s values are less sure, since the program warned of the surface before the step, the saddle, the path's end and the adsorbed complex (dispersion reference change)."], "states": {"about": "All of these are r²SCAN+rVV10's, unless a key names another method. An atom's number is its place in the cell, and a bonded neighbour is any atom within about 1.3 times the sum of the covalent radii, which at a saddle can be a mere contact. Energies count from the surface before the step, with any arriving gas far away. An imaginary wavenumber is from DFT's curvature along a direction that the optimiser's model gave, so its size is a lower limit. Stiff vibrations are the harmonic ones above 1300 cm⁻¹, of the atoms around the reacting bonds alone. Bader's charges are left out where their basins were doubtful, and on a slab with covalent bonds between like atoms, where their signs can mislead. Löwdin's are on another scale, and are too positive by the electrons that their orbitals miss, as their mean shows. A slab's gap and edges are those of the whole thin slab at its k-points, surface states and underside included, so they aren't the material's own. Those points omit Γ, so they can overstate even the slab's gap, and serve only to compare states. Where a molecule has no bound empty level, its LUMO is a state of its box. The dipole is the whole cell's, and is positive where its positive end is on top.", "in_order": [{"state": "the surface before the step", "is": "a minimum", "bonded_neighbours_Å": {"Si11": "Si12 2.33, Si27 2.33, Ge23 2.37", "Si12": "Si11 2.33, Si28 2.38, Si24 2.39"}, "loewdin_charges_e": {"Si11": 0.25, "Si12": -0.13, "mean of all atoms": 0.04}, "gap_eV": {"r²SCAN+rVV10": 0.59, "HSE06-D3(BJ)": 0.96}, "band_edges_from_the_vacuum_eV": {"r²SCAN+rVV10": {"highest_filled": -5.3, "lowest_empty": -4.71}, "HSE06-D3(BJ)": {"highest_filled": -5.45, "lowest_empty": -4.49}}, "dipole_e_Å": -0.29}, {"state": "the arriving gas", "is": "a molecule of Si₂H₆", "lengths_Å": {"Si146–H147": 1.48}, "stiff_vibrations_per_cm": [2209, 2214, 2215, 2216, 2224, 2225], "bonded_neighbours_Å": {"Si146": "H149 1.48, H148 1.48, H147 1.48, Si145 2.34", "H147": "Si146 1.48"}, "loewdin_charges_e": {"Si146": 0.4, "H147": -0.07, "mean of all atoms": 0.05}, "homo_lumo_gap_eV": {"r²SCAN+rVV10": 7.19, "HSE06-D3(BJ)": 7.45}}, {"state": "the adsorbed complex", "is": "a minimum off the path, the lowest that was found with the gas whole, which may lie at another site", "energy_eV": -0.62, "lengths_Å": {"Si146–H147": 1.48, "H150–Si16": 1.79, "Si145–Si16": 3.12}, "stiff_vibrations_per_cm": [1818, 2210, 2218, 2226, 2229, 2249], "bonded_neighbours_Å": {"Si16": "H150 1.79, Si28 2.36, Si15 2.40, Ge32 2.41", "Si145": "H151 1.48, H152 1.48, H150 1.56, Si146 2.34", "Si146": "H148 1.48, H147 1.48, H149 1.48, Si145 2.34", "H147": "Si146 1.48", "H150": "Si145 1.56, Si16 1.79"}, "loewdin_charges_e": {"Si16": 0.26, "Si145": 0.5, "Si146": 0.4, "H147": -0.07, "H150": -0.08, "mean of all atoms": 0.04}, "gap_eV": {"r²SCAN+rVV10": 0.61, "HSE06-D3(BJ)": 0.99}, "dipole_e_Å": 0.07, "other_bonds_since_the_reactants": "Si16–H150 formed"}, {"state": "the path's start", "is": "a minimum", "energy_eV": -0.54, "lengths_Å": {"Si146–Si12": 3.45, "H147–Si11": 1.76, "Si146–H147": 1.57}}, {"state": "the saddle", "is": "a saddle", "energy_eV": -0.42, "lengths_Å": {"Si146–Si12": 2.91, "H147–Si11": 1.62, "Si146–H147": 1.69}, "angles_deg": {"H147–Si146–Si12": 79, "Si146–H147–Si11": 117}, "imaginary_wavenumber_per_cm": 137, "stiff_vibrations_per_cm": [1669, 1760, 2131, 2197, 2219, 2230], "bonded_neighbours_Å": {"Si11": "H147 1.62, Si27 2.34, Si12 2.39, Si146 2.83, Ge23 2.41", "Si12": "Si28 2.36, Si11 2.39, Si24 2.40, Si146 2.91", "Si146": "H148 1.48, H149 1.50, H147 1.69, Si145 2.34, Si11 2.83, Si12 2.91", "H147": "Si11 1.62, Si146 1.69"}, "loewdin_charges_e": {"Si11": 0.23, "Si12": -0.2, "Si146": 0.47, "H147": -0.05, "mean of all atoms": 0.04}, "gap_eV": {"r²SCAN+rVV10": 0.65, "HSE06-D3(BJ)": 1.02}, "dipole_e_Å": 0.05, "other_bonds_since_the_reactants": "Si16–H152 formed"}, {"state": "the path's end", "is": "a minimum", "energy_eV": -2.48, "lengths_Å": {"Si146–Si12": 2.34, "H147–Si11": 1.49, "Si146–H147": 3.89}, "stiff_vibrations_per_cm": [1783, 2152, 2174, 2189, 2206, 2218], "bonded_neighbours_Å": {"Si11": "H147 1.49, Si27 2.36, Si12 2.40, Ge23 2.41", "Si12": "Si146 2.34, Si28 2.36, Si24 2.37, Si11 2.40", "Si146": "H149 1.49, H148 1.49, Si12 2.34, Si145 2.35", "H147": "Si11 1.49"}, "loewdin_charges_e": {"Si11": 0.17, "Si12": 0.02, "Si146": 0.27, "H147": -0.05, "mean of all atoms": 0.04}, "gap_eV": {"r²SCAN+rVV10": 0.63, "HSE06-D3(BJ)": 1.01}, "dipole_e_Å": 0.03, "other_bonds_since_the_reactants": "Si16–H152 formed"}]}, "structures": {"about": "Positions in Å of the reacting groups and the atoms that hold them, with the vacuum along +z. The slab is periodic in its plane, so two bonded atoms may be printed a cell apart. The minima and saddles are r²SCAN+rVV10's.", "the path's start": "Si11 8.73 7.83 14.79; Si12 11.06 7.76 15.33; Si16 10.64 11.60 14.65; Ge23 7.89 5.75 13.96; Si24 11.54 5.90 13.90; Si27 7.94 9.84 13.86; Si28 11.55 9.59 13.89; Si145 10.30 9.53 18.24; Si146 8.63 7.95 17.76; H147 7.98 8.14 16.35; H148 9.08 6.54 17.78; H149 7.40 8.09 18.58; H150 9.69 10.56 19.12; H151 11.36 8.81 18.98; H152 10.85 10.20 17.04", "the saddle": "Si11 8.68 7.86 14.82; Si12 11.04 7.86 15.22; Si16 10.68 11.59 14.75; Ge23 7.89 5.74 13.97; Si24 11.56 5.91 13.93; Si27 7.94 9.84 13.81; Si28 11.52 9.64 13.75; Si145 10.90 10.24 17.70; Si146 9.33 8.52 17.49; H147 8.18 8.04 16.35; H148 9.82 7.24 18.06; H149 8.11 8.93 18.25; H150 10.40 11.39 18.50; H151 12.13 9.66 18.28; H152 11.36 10.92 16.39", "the path's end": "Si11 8.50 7.85 15.07; Si12 10.90 7.80 15.04; Si16 10.65 11.61 14.80; Ge23 7.91 5.79 13.96; Si24 11.55 5.84 13.88; Si27 7.94 9.80 13.89; Si28 11.51 9.69 13.75; Si145 12.36 10.55 17.17; Si146 11.87 8.26 17.12; H147 8.05 7.87 16.50; H148 13.20 7.61 17.28; H149 11.02 7.90 18.29; H150 12.43 11.20 18.51; H151 13.57 10.88 16.38; H152 11.24 11.40 16.49"}, "notes_on_the_results": {"doubts": ["The program warned of the lowest product in HSE06-D3(BJ) (dispersion reference change)."]}, "run_times": ["relaxations with the learned potential PET-MAD and D3(BJ) (144 atoms): 56 s on 8 vCPUs (AMD EPYC).", "r²SCAN+rVV10 relaxation in our DFT code, with the learned potential PET-MAD choosing the steps, 12 runs (144 to 152 atoms): 90 to 295 s each on 16 vCPUs (AMD EPYC).", "r²SCAN+rVV10 single point in our DFT code, with a search for lower electronic states, 15 runs (144 to 152 atoms): 193 to 499 s each on 16 vCPUs (AMD EPYC, AMD EPYC 9755, Intel Xeon).", "search for the step's paths with the learned potential PET-MAD and D3(BJ), 2 runs (152 to 166 atoms): 3,329 to 4,248 s each on 16 vCPUs (AMD EPYC).", "r²SCAN+rVV10 relaxation of a molecule in our DFT code, with the learned potential PET-MAD choosing the steps (8 atoms): 16 s on 8 vCPUs (AMD EPYC).", "r²SCAN+rVV10 single point of a molecule in our DFT code, with a search for lower electronic states (8 atoms): 25 s on 8 vCPUs (AMD EPYC).", "r²SCAN+rVV10 search for saddles and their ends in our DFT code, with the learned potential PET-MAD choosing the steps (152 atoms): 2,483 s on 16 vCPUs (AMD EPYC).", "search for the lowest product with the learned potential PET-MAD and D3(BJ) (152 atoms): 390 s on 16 vCPUs (AMD EPYC).", "rev-vdW-DF2 single point in our DFT code, with a search for lower electronic states, 2 runs (144 to 152 atoms): 108 to 214 s each on 16 vCPUs (AMD EPYC, AMD EPYC 9755).", "RPBE single point in our DFT code, with a search for lower electronic states, 2 runs (144 to 152 atoms): 115 to 144 s each on 16 vCPUs (Intel Xeon, Intel Xeon 6975P-C).", "HSE06-D3(BJ) single point in our DFT code, with a search for lower electronic states (152 atoms): 30 s on one H100.", "rev-vdW-DF2 single point of a molecule in our DFT code, with a search for lower electronic states (8 atoms): 11 s on 8 vCPUs (AMD EPYC).", "RPBE single point of a molecule in our DFT code, with a search for lower electronic states (8 atoms): 6 s on 8 vCPUs (AMD EPYC).", "HSE06-D3(BJ) single point of a molecule in our DFT code, with a search for lower electronic states (8 atoms): 13 s on 8 vCPUs (AMD EPYC).", "HSE06-D3(BJ) single point in our DFT code, with a search for lower electronic states (144 atoms): 25 s on one H200.", "rev-vdW-DF2 single points on 3 structures in our DFT code, with a search for lower electronic states (152 atoms): 373 s on 16 vCPUs (AMD EPYC).", "RPBE single points on 3 structures in our DFT code, with a search for lower electronic states (152 atoms): 396 s on 16 vCPUs (AMD EPYC).", "HSE06-D3(BJ) single points on 3 structures in our DFT code, with a search for lower electronic states (152 atoms): 72 s on one H200.", "r²SCAN+rVV10 force constants by finite differences in our DFT code, 4 runs (144 to 152 atoms): 619 to 2,021 s each on 16 vCPUs (AMD EPYC, Intel Xeon).", "r²SCAN+rVV10 force constants by finite differences in our DFT code (8 atoms): 80 s on 8 vCPUs (AMD EPYC)."]}